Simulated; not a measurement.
{"formula": "LaPdSbO6", "space_group": "P312", "property": "Mössbauer parameters", "of": {"nucleus": "121Sb"}, "method": {"name": "r²SCAN", "program": "dft", "known_error": "In our tests its isomer shifts missed 16 measured ones by 0.5 mm/s on average, and its quadrupole couplings missed 83 measured ones of various elements, three of them Sb's, by 10% in the median."}, "notes": ["The parameters are for atoms at rest. Velocities are for the γ ray of 37.13 keV. The coupling is eQVzz, for the ground level's tabulated quadrupole moment Q of −543 mb (Stone, IAEA, INDC(NDS)-0833, 2021).", "The isomer shift is against InSb, from the density at the nucleus by a straight line that is fitted to the measured shifts of 16 sites. In our tests that line put InSb itself at +0.47 mm/s, and not at zero. How well it ranks similar crystals hasn't been tested.", "Spin–orbit coupling is left out, which can move the gradients at and beside Sb. In our tests it moved some heavy elements' by next to nothing, and Bi's in Bi₂Se₃ by over half.", "The remaining notes are on the crystal's structure and ground state.", "In our tests on compounds of Rh, Ir, Pd, Pt or Au with oxygen or a halogen, the gap in r²SCAN was typically 30 to 50% narrower than HSE06's, which may itself be too wide."], "values": {"sites": {"Sb": {"isomer_shift_mm_per_s": 7.36, "quadrupole_coupling_mm_per_s": -2.1, "Vzz_1e21_V_per_m2": 4.8, "asymmetry": 0, "Vzz_axis": "along c"}}}, "structure": {"cell": {"a": 5.232, "c": 5.237}, "sites": [["La", "1a", 0, 0, 0], ["Pd", "1d", "1/3", "2/3", 0.5], ["Sb", "1f", "2/3", "1/3", 0.5], ["O", "6l", 0.3673, 0.0014, 0.7107]], "relaxed_in": "r²SCAN", "starting_structure": "a calculated one, made by putting other elements into a structure from the Materials Project or the Crystallography Open Database and relaxing it with the learned potential PET-OMat"}, "ground_state": {"method": "r²SCAN", "program": "dft", "energy_above_hull_meV_per_atom": 0, "magnetic_order": "none"}, "notes_on_the_results": {"notes": ["By Löwdin's projections, Sb's valence shell holds 1.02 s and 1.78 p electrons, of which the p orbital along the axis of Vzz holds 0.58 electrons, and the two across it 0.60 each on average. These counts move charge from anions to cations, so they compare only between sites with like neighbours, and to about 0.03 electron. In our tests an imbalance of under 0.2 electron followed the gradient poorly. In a few test crystals an s electron was worth about −19 mm/s of shift, and a p electron +1."]}, "run_times": {"this_property": ["r²SCAN single point with electric field gradients (9 atoms, 7×7×7 k-mesh): 15 s on 4 vCPUs (Intel Xeon).", "r²SCAN single point (9 atoms, 7×7×7 k-mesh): 11 s on 4 vCPUs (AMD EPYC).", "Together these used 1.7 vCPU-minutes."]}}